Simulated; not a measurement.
{"formula": "Sr3Cu2O4F2", "space_group": "I4/mmm", "property": "band gap", "method": {"name": "HSE06, without phonons or spin–orbit coupling", "program": "dft", "known_error": "In our tests on nine magnetic oxides of copper, HSE06's gap was always wider than the measured one, by 1.4 eV on average."}, "notes": ["Whether the gap is direct is judged in the zone of the magnetic cell, which is twice as large as the crystal's primitive cell and folds its bands.", "Excitations within a partly filled d shell can absorb light far below this gap.", "The remaining notes are on the crystal's structure and ground state.", "r²SCAN can choose the wrong magnetic order, or give one to a crystal that really has none."], "values": {"band_gap_eV": 2.57, "gap_type": "indirect", "least_direct_gap_eV": 3.53, "sizes_of_the_largest_moments_within_atomic_spheres_μB": {"Cu": 0.66}}, "structure": {"cell": {"a": 3.87, "c": 20.22}, "sites": [["Sr", "2a", 0, 0, 0], ["Sr", "4e", 0, 0, 0.1688], ["Cu", "4e", 0, 0, 0.4161], ["O", "8g", 0, 0.5, 0.0864], ["F", "4e", 0, 0, 0.2911]], "relaxed_in": "r²SCAN", "starting_structure": "a calculated one from the Open Quantum Materials Database"}, "ground_state": {"method": "r²SCAN", "program": "dft", "energy_above_hull_meV_per_atom": 31, "band_gap_eV": 0.38, "magnetic_order": "antiferromagnetic"}, "run_times": {"this_property": ["HSE06 single point with band energies (22 atoms, 20 k-points, bands at 4 k-points, spin-polarised): 70 s on 16 vCPUs (AMD EPYC)."]}}